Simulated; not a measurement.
{"material": "amorphous BeO on GaN", "family": "amorphous insulators on GaN and silicon carbide", "design": {"channel": "GaN", "host": "Be", "guest": null, "share": 0.4, "nitrogen": 0}, "what": "one periodic stack of amorphous BeO and GaN(0001), with two interfaces", "formula": "Be80Ga120H18N120O89", "method": "Quenched from the melt with the learned potential PET-MAD, and partly relaxed in r²SCAN with the channel's inner planes held. The barriers use this stack's line-up, HSE06 edges for the channel, and dielectric-dependent PBE0 edges for the vibrating glass. The channel is two mirrored halves, whose backs are capped with hydrogen and face each other across a gap.", "check_against_measurements": {"summary": "Barriers for holes were compared with 18 photoemission values from three groups, mostly of simple oxides on GaN. A change of insulator within one group's values was 0.63 eV off, against 1.03 eV for predicting no change, but among the metal oxides alone it was hardly better than predicting no change. Barriers for electrons failed the same check (1.6 eV off, no better than no change), and oxynitrides, the interface's own dipole and the other properties are unchecked.", "properties": {"barrier for holes": {"bar": "missed, with an error in a change of 0.63 eV, where 0.5 was allowed and predicting no change gives 1.03", "least_change_taken_as_resolved": "0.65 eV"}}, "failed": {"barrier for electrons": "an error in a change of 1.63 eV, against a bar of 0.50 and 1.60 for predicting no change"}}, "known_limit": "Against 12 measured cases on GaN and SiC, ten of this method's conduction edges were within about 0.8 eV, as often high as low. MgO's was about 3 eV too low, and that of an oxide of Al and Ti 1.5 eV too high. So a change in the barrier for electrons between insulators was no better than predicting none.", "caveats": ["By our own rule, a cell is partly crystallised if its cations' strongest Bragg peak is over half a perfect crystal's. Glassy ones have 0.15 to 0.4 of it, and some lie between.", "The hybrid's gaps of these glasses can miss those of real films by about 2 eV either way. Silica's is 9.9 eV against a measured 8.9 (Afanas'ev and Stesmans, 2000), and MgO's barriers on GaN are 2.3 eV for holes and 0.1 for electrons, against a measured 1.2 and 2.8 (Supardan and colleagues, 2019)."], "quench_ps": 14.4, "partly_crystallised": false, "strongest_bragg_peak_of_the_cations": 0.19, "barriers_ev": {"electrons": 3.055, "holes": 2.125}, "r2scan_gap_at_one_k_point_ev": 2.139, "largest_force_left_ev_angstrom": 0.087, "structure_from_learned_potential": {"lattice_angstrom": [[9.567, 5.524, 0.0], [-9.567, 5.524, 0.0], [0.0, 0.0, 46.299]], "sites_fractional": [["Ga", 0.9989, 0.5016, 0.6054], ["Ga", 0.1711, 0.8307, 0.606], ["Ga", 0.9985, 0.9982, 0.6059], ["Ga", 0.1716, 0.3317, 0.6033], ["Ga", 0.3256, 0.6596, 0.6071], ["Ga", 0.3387, 0.1698, 0.6047], ["Ga", 0.505, 0.5056, 0.6021], ["Ga", 0.6639, 0.834, 0.609], ["Ga", 0.5031, 0.0114, 0.6054], ["Ga", 0.6716, 0.343, 0.6033], ["Ga", 0.8387, 0.6704, 0.6065], ["Ga", 0.8317, 0.1754, 0.6091], ["N", 0.167, 0.6642, 0.5911], ["N", 0.3322, 0.0002, 0.5917], ["N", 0.1664, 0.1622, 0.5914], ["N", 0.3363, 0.5028, 0.5909], ["N", 0.4957, 0.8344, 0.5948], ["N", 0.5024, 0.3367, 0.5906], ["N", 0.6754, 0.6771, 0.5919], ["N", 0.8301, 0.0043, 0.595], ["N", 0.6714, 0.1746, 0.5909], ["N", 0.8374, 0.5068, 0.5906], ["N", 0.0051, 0.8342, 0.5924], ["N", 0.0022, 0.3342, 0.5933], ["Ga", 0.1668, 0.6663, 0.5496], ["Ga", 0.3328, 0.9995, 0.5498], ["Ga", 0.1664, 0.1653, 0.5495], ["Ga", 0.3335, 0.501, 0.5491], ["Ga", 0.4993, 0.8331, 0.5511], ["Ga", 0.5003, 0.3332, 0.5489], ["Ga", 0.6694, 0.6696, 0.5499], ["Ga", 0.8323, 0.0008, 0.5513], ["Ga", 0.6679, 0.1676, 0.5495], ["Ga", 0.8343, 0.5015, 0.5492], ["Ga", 0.0008, 0.833, 0.5502], ["Ga", 0.9991, 0.333, 0.5504], ["N", 0.0, 0.5, 0.5361], ["N", 0.1667, 0.8333, 0.5361], ["N", 0.0, 0.0, 0.5361], ["N", 0.1667, 0.3333, 0.5361], ["N", 0.3333, 0.6667, 0.5361], ["N", 0.3333, 0.1667, 0.5361], ["N", 0.5, 0.5, 0.5361], ["N", 0.6667, 0.8333, 0.5361], ["N", 0.5, 0.0, 0.5361], ["N", 0.6667, 0.3333, 0.5361], ["N", 0.8333, 0.6667, 0.5361], ["N", 0.8333, 0.1667, 0.5361], ["Ga", 0.0, 0.5, 0.4938], ["Ga", 0.1667, 0.8333, 0.4938], ["Ga", 0.0, 0.0, 0.4938], ["Ga", 0.1667, 0.3333, 0.4938], ["Ga", 0.3333, 0.6667, 0.4938], ["Ga", 0.3333, 0.1667, 0.4938], ["Ga", 0.5, 0.5, 0.4938], ["Ga", 0.6667, 0.8333, 0.4938], ["Ga", 0.5, 0.0, 0.4938], ["Ga", 0.6667, 0.3333, 0.4938], ["Ga", 0.8333, 0.6667, 0.4938], ["Ga", 0.8333, 0.1667, 0.4938], ["N", 0.1667, 0.6667, 0.48], ["N", 0.3333, 1.0, 0.48], ["N", 0.1667, 0.1667, 0.48], ["N", 0.3333, 0.5, 0.48], ["N", 0.5, 0.8333, 0.48], ["N", 0.5, 0.3333, 0.48], ["N", 0.6667, 0.6667, 0.48], ["N", 0.8333, 1.0, 0.48], ["N", 0.6667, 0.1667, 0.48], ["N", 0.8333, 0.5, 0.48], ["N", 0.0, 0.8333, 0.48], ["N", 1.0, 0.3333, 0.48], ["Ga", 0.1667, 0.6667, 0.4377], ["Ga", 0.3333, 1.0, 0.4377], ["Ga", 0.1667, 0.1667, 0.4377], ["Ga", 0.3333, 0.5, 0.4377], ["Ga", 0.5, 0.8333, 0.4377], ["Ga", 0.5, 0.3333, 0.4377], ["Ga", 0.6667, 0.6667, 0.4377], ["Ga", 0.8333, 1.0, 0.4377], ["Ga", 0.6667, 0.1667, 0.4377], ["Ga", 0.8333, 0.5, 0.4377], ["Ga", 0.0, 0.8333, 0.4377], ["Ga", 1.0, 0.3333, 0.4377], ["N", 0.0, 0.5, 0.4239], ["N", 0.1667, 0.8333, 0.4239], ["N", 0.0, 0.0, 0.4239], ["N", 0.1667, 0.3333, 0.4239], ["N", 0.3333, 0.6667, 0.4239], ["N", 0.3333, 0.1667, 0.4239], ["N", 0.5, 0.5, 0.4239], ["N", 0.6667, 0.8333, 0.4239], ["N", 0.5, 0.0, 0.4239], ["N", 0.6667, 0.3333, 0.4239], ["N", 0.8333, 0.6667, 0.4239], ["N", 0.8333, 0.1667, 0.4239], ["Ga", 0.0, 0.5, 0.3816], ["Ga", 0.1667, 0.8333, 0.3816], ["Ga", 0.0, 0.0, 0.3816], ["Ga", 0.1667, 0.3333, 0.3816], ["Ga", 0.3333, 0.6667, 0.3816], ["Ga", 0.3333, 0.1667, 0.3816], ["Ga", 0.5, 0.5, 0.3816], ["Ga", 0.6667, 0.8333, 0.3816], ["Ga", 0.5, 0.0, 0.3816], ["Ga", 0.6667, 0.3333, 0.3816], ["Ga", 0.8333, 0.6667, 0.3816], ["Ga", 0.8333, 0.1667, 0.3816], ["N", 0.1667, 0.6667, 0.3678], ["N", 0.3333, 1.0, 0.3678], ["N", 0.1667, 0.1667, 0.3678], ["N", 0.3333, 0.5, 0.3678], ["N", 0.5, 0.8333, 0.3678], ["N", 0.5, 0.3333, 0.3678], ["N", 0.6667, 0.6667, 0.3678], ["N", 0.8333, 1.0, 0.3678], ["N", 0.6667, 0.1667, 0.3678], ["N", 0.8333, 0.5, 0.3678], ["N", 0.0, 0.8333, 0.3678], ["N", 1.0, 0.3333, 0.3678], ["H", 0.3333, 1.0, 0.3458], ["H", 0.1667, 0.1667, 0.3458], ["H", 0.3333, 0.5, 0.3458], ["H", 0.5, 0.8333, 0.3458], ["H", 0.6667, 0.6667, 0.3458], ["H", 0.6667, 0.1667, 0.3458], ["H", 0.8333, 0.5, 0.3458], ["H", 0.0, 0.8333, 0.3458], ["H", 1.0, 0.3333, 0.3458], ["Ga", 0.006, 0.5024, 0.0024], ["Ga", 0.1668, 0.8305, 0.0011], ["Ga", 0.9986, 0.9935, 0.9989], ["Ga", 0.1683, 0.3283, 0.0011], ["Ga", 0.3373, 0.6633, 0.0012], ["Ga", 0.326, 0.1583, 0.9986], ["Ga", 0.4966, 0.4976, 0.0017], ["Ga", 0.6733, 0.8331, 0.9983], ["Ga", 0.5105, 0.9977, 0.9978], ["Ga", 0.6606, 0.3322, 0.9985], ["Ga", 0.8315, 0.661, 0.0005], ["Ga", 0.8363, 0.1783, 0.9985], ["N", 0.1734, 0.6688, 0.0151], ["N", 0.3403, 0.9977, 0.012], ["N", 0.1618, 0.1588, 0.0145], ["N", 0.3313, 0.4963, 0.0156], ["N", 0.5055, 0.832, 0.013], ["N", 0.4929, 0.3269, 0.0137], ["N", 0.6656, 0.6652, 0.0142], ["N", 0.8356, 0.0063, 0.0119], ["N", 0.6656, 0.1687, 0.0132], ["N", 0.8316, 0.4945, 0.0134], ["N", 0.9985, 0.8278, 0.0148], ["N", 0.0043, 0.3339, 0.0142], ["Ga", 0.168, 0.6674, 0.0567], ["Ga", 0.3352, 0.0004, 0.0551], ["Ga", 0.166, 0.1653, 0.056], ["Ga", 0.333, 0.4994, 0.0568], ["Ga", 0.5013, 0.8337, 0.0555], ["Ga", 0.4988, 0.3319, 0.0557], ["Ga", 0.6665, 0.6671, 0.0561], ["Ga", 0.8341, 0.0013, 0.0549], ["Ga", 0.6663, 0.167, 0.0554], ["Ga", 0.8324, 0.499, 0.0559], ["Ga", 0.9998, 0.8329, 0.0562], ["Ga", 0.0005, 0.3326, 0.0562], ["N", 0.0, 0.5, 0.0699], ["N", 0.1667, 0.8333, 0.0699], ["N", 0.0, 0.0, 0.0699], ["N", 0.1667, 0.3333, 0.0699], ["N", 0.3333, 0.6667, 0.0699], ["N", 0.3333, 0.1667, 0.0699], ["N", 0.5, 0.5, 0.0699], ["N", 0.6667, 0.8333, 0.0699], ["N", 0.5, 0.0, 0.0699], ["N", 0.6667, 0.3333, 0.0699], ["N", 0.8333, 0.6667, 0.0699], ["N", 0.8333, 0.1667, 0.0699], ["Ga", 0.0, 0.5, 0.1122], ["Ga", 0.1667, 0.8333, 0.1122], ["Ga", 0.0, 0.0, 0.1122], ["Ga", 0.1667, 0.3333, 0.1122], ["Ga", 0.3333, 0.6667, 0.1122], ["Ga", 0.3333, 0.1667, 0.1122], ["Ga", 0.5, 0.5, 0.1122], ["Ga", 0.6667, 0.8333, 0.1122], ["Ga", 0.5, 0.0, 0.1122], ["Ga", 0.6667, 0.3333, 0.1122], ["Ga", 0.8333, 0.6667, 0.1122], ["Ga", 0.8333, 0.1667, 0.1122], ["N", 0.1667, 0.6667, 0.126], ["N", 0.3333, 1.0, 0.126], ["N", 0.1667, 0.1667, 0.126], ["N", 0.3333, 0.5, 0.126], ["N", 0.5, 0.8333, 0.126], ["N", 0.5, 0.3333, 0.126], ["N", 0.6667, 0.6667, 0.126], ["N", 0.8333, 1.0, 0.126], ["N", 0.6667, 0.1667, 0.126], ["N", 0.8333, 0.5, 0.126], ["N", 0.0, 0.8333, 0.126], ["N", 1.0, 0.3333, 0.126], ["Ga", 0.1667, 0.6667, 0.1683], ["Ga", 0.3333, 1.0, 0.1683], ["Ga", 0.1667, 0.1667, 0.1683], ["Ga", 0.3333, 0.5, 0.1683], ["Ga", 0.5, 0.8333, 0.1683], ["Ga", 0.5, 0.3333, 0.1683], ["Ga", 0.6667, 0.6667, 0.1683], ["Ga", 0.8333, 1.0, 0.1683], ["Ga", 0.6667, 0.1667, 0.1683], ["Ga", 0.8333, 0.5, 0.1683], ["Ga", 0.0, 0.8333, 0.1683], ["Ga", 1.0, 0.3333, 0.1683], ["N", 0.0, 0.5, 0.1821], ["N", 0.1667, 0.8333, 0.1821], ["N", 0.0, 0.0, 0.1821], ["N", 0.1667, 0.3333, 0.1821], ["N", 0.3333, 0.6667, 0.1821], ["N", 0.3333, 0.1667, 0.1821], ["N", 0.5, 0.5, 0.1821], ["N", 0.6667, 0.8333, 0.1821], ["N", 0.5, 0.0, 0.1821], ["N", 0.6667, 0.3333, 0.1821], ["N", 0.8333, 0.6667, 0.1821], ["N", 0.8333, 0.1667, 0.1821], ["Ga", 0.0, 0.5, 0.2244], ["Ga", 0.1667, 0.8333, 0.2244], ["Ga", 0.0, 0.0, 0.2244], ["Ga", 0.1667, 0.3333, 0.2244], ["Ga", 0.3333, 0.6667, 0.2244], ["Ga", 0.3333, 0.1667, 0.2244], ["Ga", 0.5, 0.5, 0.2244], ["Ga", 0.6667, 0.8333, 0.2244], ["Ga", 0.5, 0.0, 0.2244], ["Ga", 0.6667, 0.3333, 0.2244], ["Ga", 0.8333, 0.6667, 0.2244], ["Ga", 0.8333, 0.1667, 0.2244], ["N", 0.1667, 0.6667, 0.2382], ["N", 0.3333, 1.0, 0.2382], ["N", 0.1667, 0.1667, 0.2382], ["N", 0.3333, 0.5, 0.2382], ["N", 0.5, 0.8333, 0.2382], ["N", 0.5, 0.3333, 0.2382], ["N", 0.6667, 0.6667, 0.2382], ["N", 0.8333, 1.0, 0.2382], ["N", 0.6667, 0.1667, 0.2382], ["N", 0.8333, 0.5, 0.2382], ["N", 0.0, 0.8333, 0.2382], ["N", 1.0, 0.3333, 0.2382], ["H", 0.3333, 1.0, 0.2602], ["H", 0.1667, 0.1667, 0.2602], ["H", 0.3333, 0.5, 0.2602], ["H", 0.5, 0.8333, 0.2602], ["H", 0.6667, 0.6667, 0.2602], ["H", 0.6667, 0.1667, 0.2602], ["H", 0.8333, 0.5, 0.2602], ["H", 0.0, 0.8333, 0.2602], ["H", 1.0, 0.3333, 0.2602], ["O", 0.1566, 0.8173, 0.961], ["Be", 0.2466, 0.2221, 0.6567], ["Be", 0.629, 0.4783, 0.6551], ["Be", 0.6901, 0.1467, 0.8904], ["Be", 0.5445, 0.0496, 0.7581], ["Be", 0.1827, 0.0113, 0.6969], ["O", 0.4376, 0.5953, 0.6864], ["O", 0.6223, 0.8046, 0.649], ["O", 0.1422, 0.9468, 0.9142], ["Be", 0.2084, 0.1887, 0.8152], ["O", 0.1934, 0.7962, 0.6445], ["Be", 0.4412, 0.8855, 0.7976], ["O", 0.1794, 0.6445, 0.6907], ["O", 0.2159, 0.6683, 0.9215], ["Be", 0.1376, 0.9546, 0.9493], ["Be", 0.5635, 0.5252, 0.8908], ["O", 0.561, 0.8466, 0.7952], ["O", 0.7994, 0.6922, 0.7259], ["O", 0.1782, 0.484, 0.7885], ["Be", 0.3968, 0.1119, 0.7881], ["Be", 0.9656, 0.3063, 0.8873], ["Be", 0.3693, 0.6795, 0.9293], ["Be", 0.951, 0.8214, 0.6601], ["Be", 0.9524, 0.0599, 0.8048], ["O", 0.0914, 0.3582, 0.866], ["O", 0.9433, 0.1206, 0.6865], ["Be", 0.1156, 0.668, 0.7202], ["Be", 0.838, 0.8142, 0.9509], ["O", 0.2001, 0.3316, 0.9617], ["Be", 0.7008, 0.0086, 0.7934], ["O", 0.1247, 0.5543, 0.738], ["Be", 0.2643, 0.2077, 0.7257], ["O", 0.7983, 0.6584, 0.9619], ["Be", 0.1168, 0.253, 0.8472], ["Be", 0.7664, 0.69, 0.7591], ["Be", 0.9276, 0.403, 0.9451], ["O", 0.4338, 0.5959, 0.8206], ["Be", 0.1962, 0.4302, 0.6602], ["O", 0.349, 0.1595, 0.8165], ["O", 0.6988, 0.3905, 0.6435], ["Be", 0.3109, 0.38, 0.8983], ["Be", 0.2851, 0.4865, 0.8088], ["Be", 0.147, 0.5791, 0.7702], ["O", 0.562, 0.0481, 0.8726], ["O", 0.059, 0.7543, 0.7338], ["Be", 0.7476, 0.5506, 0.7101], ["O", 0.1428, 0.3903, 0.691], ["Be", 0.4316, 0.1252, 0.663], ["Be", 0.8503, 0.7103, 0.813], ["Be", 0.9773, 0.6096, 0.8595], ["O", 0.0287, 0.6864, 0.8915], ["O", 0.4248, 0.3448, 0.7202], ["O", 0.6109, 0.4941, 0.688], ["O", 0.7049, 0.8423, 0.9578], ["O", 0.1756, 0.147, 0.6845], ["O", 0.8342, 0.9096, 0.8701], ["O", 0.4792, 0.2625, 0.774], ["Be", 0.0152, 0.81, 0.9057], ["O", 0.4197, 0.8258, 0.6719], ["Be", 0.6608, 0.221, 0.6551], ["Be", 0.5629, 0.3415, 0.702], ["O", 0.6682, 0.4005, 0.7304], ["O", 0.0415, 0.5294, 0.9635], ["O", 0.9486, 0.135, 0.8345], ["Be", 0.8653, 0.5234, 0.6596], ["Be", 0.6078, 0.9882, 0.8484], ["Be", 0.4775, 0.7541, 0.8243], ["O", 0.0981, 0.1351, 0.7899], ["O", 0.8534, 0.5083, 0.6942], ["O", 0.8911, 0.728, 0.7799], ["O", 0.4263, 0.996, 0.7814], ["Be", 0.166, 0.5038, 0.9168], ["Be", 0.0838, 0.2327, 0.7021], ["O", 0.0928, 0.6681, 0.7849], ["O", 0.8307, 0.2512, 0.9614], ["O", 0.6998, 0.0811, 0.8239], ["Be", 0.9369, 0.4999, 0.9007], ["O", 0.2575, 0.5845, 0.6461], ["O", 0.8625, 0.7597, 0.9154], ["O", 0.962, 0.2544, 0.7665], ["O", 0.5827, 0.0017, 0.9591], ["Be", 0.789, 0.3798, 0.7154], ["Be", 0.2949, 0.1282, 0.8499], ["O", 0.2561, 0.3505, 0.8242], ["O", 0.1186, 0.6139, 0.8423], ["O", 0.3045, 0.5008, 0.9174], ["O", 0.4243, 0.4383, 0.8741], ["Be", 0.1401, 0.6766, 0.9511], ["Be", 0.703, 0.7922, 0.8515], ["Be", 0.6872, 0.8071, 0.7913], ["Be", 0.3153, 0.8755, 0.6665], ["Be", 0.5545, 0.7713, 0.8863], ["Be", 0.8196, 0.1977, 0.7504], ["Be", 0.8179, 0.1282, 0.6756], ["O", 0.2584, 0.0654, 0.7279], ["O", 0.3628, 0.8018, 0.8233], ["Be", 0.1898, 0.7513, 0.8974], ["O", 0.7197, 0.7273, 0.8228], ["O", 0.2591, 0.1138, 0.9608], ["O", 0.8158, 0.9589, 0.7903], ["Be", 0.0096, 0.0367, 0.6756], ["O", 0.9829, 0.9602, 0.6448], ["O", 0.9932, 0.5245, 0.6447], ["O", 0.6694, 0.2124, 0.9176], ["Be", 0.3314, 0.4832, 0.9528], ["O", 0.909, 0.4477, 0.8692], ["Be", 0.6856, 0.3543, 0.9276], ["Be", 0.5629, 0.436, 0.9478], ["O", 0.9437, 0.3554, 0.8188], ["O", 0.8354, 0.1558, 0.8827], ["Be", 0.2432, 0.0943, 0.9004], ["Be", 0.5777, 0.8975, 0.6698], ["O", 0.3147, 0.996, 0.6833], ["Be", 0.4066, 0.9965, 0.8768], ["O", 0.4689, 0.4789, 0.9618], ["O", 0.5328, 0.4447, 0.8198], ["Be", 0.3419, 0.6685, 0.6776], ["O", 0.2515, 0.2333, 0.9123], ["Be", 0.8504, 0.2007, 0.8274], ["Be", 0.0234, 0.3594, 0.7916], ["O", 0.9875, 0.9408, 0.9604], ["Be", 0.5272, 0.3444, 0.7467], ["Be", 0.3692, 0.0347, 0.7163], ["Be", 0.0172, 0.7254, 0.7665], ["Be", 0.4704, 0.31, 0.805], ["Be", 0.0238, 0.4397, 0.8477], ["Be", 0.4145, 0.45, 0.84], ["O", 0.8432, 0.4824, 0.9272], ["O", 0.2002, 0.3178, 0.6421], ["O", 0.5037, 0.0523, 0.7273], ["O", 0.6378, 0.6865, 0.8831], ["O", 0.0086, 0.4045, 0.9149], ["Be", 0.5793, 0.5932, 0.8067], ["O", 0.5758, 0.83, 0.8537], ["O", 0.5118, 0.7973, 0.916], ["O", 0.7881, 0.2446, 0.7201], ["Be", 0.5982, 0.8778, 0.9441], ["O", 0.3534, 0.6383, 0.9623], ["Be", 0.2287, 0.2229, 0.9456], ["O", 0.163, 0.1364, 0.8491], ["Be", 0.634, 0.1212, 0.7069], ["O", 0.5717, 0.2236, 0.6847], ["O", 0.5387, 0.5302, 0.6409], ["O", 0.8006, 0.2053, 0.6475], ["O", 0.6188, 0.3411, 0.9596], ["O", 0.6911, 0.0899, 0.7664], ["Be", 0.8778, 0.0619, 0.8642], ["O", 0.3574, 0.194, 0.6444], ["O", 0.3467, 0.0955, 0.8771], ["Be", 0.1394, 0.6374, 0.6562], ["Be", 0.0705, 0.2023, 0.7625], ["Be", 0.048, 0.648, 0.8162], ["O", 0.9378, 0.6707, 0.8323], ["O", 0.6687, 0.0286, 0.6865], ["Be", 0.7921, 0.597, 0.931], ["Be", 0.2611, 0.7496, 0.8474], ["O", 0.626, 0.4808, 0.9166], ["O", 0.0147, 0.8855, 0.6912], ["O", 0.5202, 0.0867, 0.6416], ["Be", 0.4733, 0.4894, 0.7008], ["O", 0.8567, 0.6693, 0.6478], ["Be", 0.5415, 0.6492, 0.6595], ["Be", 0.687, 0.1527, 0.9465], ["O", 0.2981, 0.8354, 0.8751], ["Be", 0.9548, 0.7831, 0.7174], ["Be", 0.1428, 0.5027, 0.7088], ["O", 0.6303, 0.6584, 0.7743], ["Be", 0.7889, 0.7954, 0.8925], ["O", 0.14, 0.2267, 0.7333]]}, "structure_after_r2scan": {"lattice_angstrom": [[9.567, 5.524, 0.0], [-9.567, 5.524, 0.0], [0.0, 0.0, 46.299]], "sites_fractional": [["Ga", 0.9983, 0.5011, 0.6058], ["Ga", 0.1709, 0.8301, 0.6063], ["Ga", 0.9977, 0.9973, 0.6061], ["Ga", 0.1709, 0.3309, 0.6038], ["Ga", 0.3245, 0.6581, 0.6073], ["Ga", 0.3385, 0.1695, 0.6051], ["Ga", 0.5045, 0.5049, 0.6026], ["Ga", 0.6626, 0.8329, 0.6093], ["Ga", 0.5027, 0.011, 0.6057], ["Ga", 0.6712, 0.3424, 0.6037], ["Ga", 0.8383, 0.67, 0.6069], ["Ga", 0.8309, 0.1747, 0.6094], ["N", 0.1662, 0.6635, 0.5913], ["N", 0.3319, 0.0001, 0.592], ["N", 0.1661, 0.1617, 0.5917], ["N", 0.3357, 0.5015, 0.5912], ["N", 0.4945, 0.8335, 0.595], ["N", 0.5022, 0.3365, 0.5909], ["N", 0.6748, 0.6764, 0.5921], ["N", 0.8292, 0.0034, 0.5951], ["N", 0.671, 0.1744, 0.5912], ["N", 0.837, 0.5064, 0.5909], ["N", 0.0046, 0.8335, 0.5926], ["N", 0.0017, 0.3338, 0.5936], ["Ga", 0.1668, 0.6663, 0.5498], ["Ga", 0.3327, 0.9995, 0.55], ["Ga", 0.1664, 0.1652, 0.5498], ["Ga", 0.3335, 0.501, 0.5494], ["Ga", 0.4991, 0.833, 0.5513], ["Ga", 0.5003, 0.3333, 0.5491], ["Ga", 0.6695, 0.6696, 0.5501], ["Ga", 0.8321, 0.0007, 0.5514], ["Ga", 0.6679, 0.1677, 0.5497], ["Ga", 0.8343, 0.5016, 0.5494], ["Ga", 0.0008, 0.8329, 0.5504], ["Ga", 0.9991, 0.333, 0.5507], ["N", 0.0, 0.5, 0.5361], ["N", 0.1667, 0.8333, 0.5361], ["N", 0.0, 0.0, 0.5361], ["N", 0.1667, 0.3333, 0.5361], ["N", 0.3333, 0.6667, 0.5361], ["N", 0.3333, 0.1667, 0.5361], ["N", 0.5, 0.5, 0.5361], ["N", 0.6667, 0.8333, 0.5361], ["N", 0.5, 0.0, 0.5361], ["N", 0.6667, 0.3333, 0.5361], ["N", 0.8333, 0.6667, 0.5361], ["N", 0.8333, 0.1667, 0.5361], ["Ga", 0.0, 0.5, 0.4938], ["Ga", 0.1667, 0.8333, 0.4938], ["Ga", 0.0, 0.0, 0.4938], ["Ga", 0.1667, 0.3333, 0.4938], ["Ga", 0.3333, 0.6667, 0.4938], ["Ga", 0.3333, 0.1667, 0.4938], ["Ga", 0.5, 0.5, 0.4938], ["Ga", 0.6667, 0.8333, 0.4938], ["Ga", 0.5, 0.0, 0.4938], ["Ga", 0.6667, 0.3333, 0.4938], ["Ga", 0.8333, 0.6667, 0.4938], ["Ga", 0.8333, 0.1667, 0.4938], ["N", 0.1667, 0.6667, 0.48], ["N", 0.3333, 1.0, 0.48], ["N", 0.1667, 0.1667, 0.48], ["N", 0.3333, 0.5, 0.48], ["N", 0.5, 0.8333, 0.48], ["N", 0.5, 0.3333, 0.48], ["N", 0.6667, 0.6667, 0.48], ["N", 0.8333, 1.0, 0.48], ["N", 0.6667, 0.1667, 0.48], ["N", 0.8333, 0.5, 0.48], ["N", 0.0, 0.8333, 0.48], ["N", 1.0, 0.3333, 0.48], ["Ga", 0.1667, 0.6667, 0.4377], ["Ga", 0.3333, 1.0, 0.4377], ["Ga", 0.1667, 0.1667, 0.4377], ["Ga", 0.3333, 0.5, 0.4377], ["Ga", 0.5, 0.8333, 0.4377], ["Ga", 0.5, 0.3333, 0.4377], ["Ga", 0.6667, 0.6667, 0.4377], ["Ga", 0.8333, 1.0, 0.4377], ["Ga", 0.6667, 0.1667, 0.4377], ["Ga", 0.8333, 0.5, 0.4377], ["Ga", 0.0, 0.8333, 0.4377], ["Ga", 1.0, 0.3333, 0.4377], ["N", 0.0, 0.5, 0.4239], ["N", 0.1667, 0.8333, 0.4239], ["N", 0.0, 0.0, 0.4239], ["N", 0.1667, 0.3333, 0.4239], ["N", 0.3333, 0.6667, 0.4239], ["N", 0.3333, 0.1667, 0.4239], ["N", 0.5, 0.5, 0.4239], ["N", 0.6667, 0.8333, 0.4239], ["N", 0.5, 0.0, 0.4239], ["N", 0.6667, 0.3333, 0.4239], ["N", 0.8333, 0.6667, 0.4239], ["N", 0.8333, 0.1667, 0.4239], ["Ga", 0.0, 0.5, 0.3816], ["Ga", 0.1667, 0.8333, 0.3816], ["Ga", 0.0, 0.0, 0.3816], ["Ga", 0.1667, 0.3333, 0.3816], ["Ga", 0.3333, 0.6667, 0.3816], ["Ga", 0.3333, 0.1667, 0.3816], ["Ga", 0.5, 0.5, 0.3816], ["Ga", 0.6667, 0.8333, 0.3816], ["Ga", 0.5, 0.0, 0.3816], ["Ga", 0.6667, 0.3333, 0.3816], ["Ga", 0.8333, 0.6667, 0.3816], ["Ga", 0.8333, 0.1667, 0.3816], ["N", 0.1667, 0.6667, 0.3678], ["N", 0.3333, 1.0, 0.3678], ["N", 0.1667, 0.1667, 0.3678], ["N", 0.3333, 0.5, 0.3678], ["N", 0.5, 0.8333, 0.3678], ["N", 0.5, 0.3333, 0.3678], ["N", 0.6667, 0.6667, 0.3678], ["N", 0.8333, 1.0, 0.3678], ["N", 0.6667, 0.1667, 0.3678], ["N", 0.8333, 0.5, 0.3678], ["N", 0.0, 0.8333, 0.3678], ["N", 1.0, 0.3333, 0.3678], ["H", 0.3333, 1.0, 0.3458], ["H", 0.1667, 0.1667, 0.3458], ["H", 0.3333, 0.5, 0.3458], ["H", 0.5, 0.8333, 0.3458], ["H", 0.6667, 0.6667, 0.3458], ["H", 0.6667, 0.1667, 0.3458], ["H", 0.8333, 0.5, 0.3458], ["H", 0.0, 0.8333, 0.3458], ["H", 1.0, 0.3333, 0.3458], ["Ga", 0.0046, 0.5024, 0.0025], ["Ga", 0.1656, 0.8308, 0.0012], ["Ga", 0.9974, 0.9936, 0.9992], ["Ga", 0.1672, 0.3281, 0.0013], ["Ga", 0.3364, 0.6633, 0.0014], ["Ga", 0.3251, 0.1582, 0.9987], ["Ga", 0.4958, 0.4978, 0.0018], ["Ga", 0.6725, 0.8335, 0.9985], ["Ga", 0.5098, 0.9981, 0.9981], ["Ga", 0.6591, 0.3324, 0.9988], ["Ga", 0.8304, 0.6613, 0.0007], ["Ga", 0.8353, 0.1788, 0.9987], ["N", 0.1725, 0.6689, 0.015], ["N", 0.3393, 0.9978, 0.012], ["N", 0.1612, 0.1589, 0.0145], ["N", 0.3306, 0.4963, 0.0156], ["N", 0.5047, 0.8321, 0.013], ["N", 0.4916, 0.3272, 0.0137], ["N", 0.6647, 0.6655, 0.0143], ["N", 0.8347, 0.0068, 0.0119], ["N", 0.6649, 0.1691, 0.0133], ["N", 0.8306, 0.4948, 0.0134], ["N", 0.9976, 0.8279, 0.0148], ["N", 0.0036, 0.3344, 0.0142], ["Ga", 0.168, 0.6675, 0.0567], ["Ga", 0.3352, 0.0004, 0.0551], ["Ga", 0.1659, 0.1653, 0.0561], ["Ga", 0.3329, 0.4994, 0.0568], ["Ga", 0.5012, 0.8337, 0.0556], ["Ga", 0.4986, 0.3319, 0.0557], ["Ga", 0.6664, 0.6671, 0.0561], ["Ga", 0.834, 0.0014, 0.0549], ["Ga", 0.6662, 0.1671, 0.0555], ["Ga", 0.8322, 0.4991, 0.0559], ["Ga", 0.9996, 0.8329, 0.0563], ["Ga", 0.0005, 0.3327, 0.0562], ["N", 0.0, 0.5, 0.0699], ["N", 0.1667, 0.8333, 0.0699], ["N", 0.0, 0.0, 0.0699], ["N", 0.1667, 0.3333, 0.0699], ["N", 0.3333, 0.6667, 0.0699], ["N", 0.3333, 0.1667, 0.0699], ["N", 0.5, 0.5, 0.0699], ["N", 0.6667, 0.8333, 0.0699], ["N", 0.5, 0.0, 0.0699], ["N", 0.6667, 0.3333, 0.0699], ["N", 0.8333, 0.6667, 0.0699], ["N", 0.8333, 0.1667, 0.0699], ["Ga", 0.0, 0.5, 0.1122], ["Ga", 0.1667, 0.8333, 0.1122], ["Ga", 0.0, 0.0, 0.1122], ["Ga", 0.1667, 0.3333, 0.1122], ["Ga", 0.3333, 0.6667, 0.1122], ["Ga", 0.3333, 0.1667, 0.1122], ["Ga", 0.5, 0.5, 0.1122], ["Ga", 0.6667, 0.8333, 0.1122], ["Ga", 0.5, 0.0, 0.1122], ["Ga", 0.6667, 0.3333, 0.1122], ["Ga", 0.8333, 0.6667, 0.1122], ["Ga", 0.8333, 0.1667, 0.1122], ["N", 0.1667, 0.6667, 0.126], ["N", 0.3333, 1.0, 0.126], ["N", 0.1667, 0.1667, 0.126], ["N", 0.3333, 0.5, 0.126], ["N", 0.5, 0.8333, 0.126], ["N", 0.5, 0.3333, 0.126], ["N", 0.6667, 0.6667, 0.126], ["N", 0.8333, 1.0, 0.126], ["N", 0.6667, 0.1667, 0.126], ["N", 0.8333, 0.5, 0.126], ["N", 0.0, 0.8333, 0.126], ["N", 1.0, 0.3333, 0.126], ["Ga", 0.1667, 0.6667, 0.1683], ["Ga", 0.3333, 1.0, 0.1683], ["Ga", 0.1667, 0.1667, 0.1683], ["Ga", 0.3333, 0.5, 0.1683], ["Ga", 0.5, 0.8333, 0.1683], ["Ga", 0.5, 0.3333, 0.1683], ["Ga", 0.6667, 0.6667, 0.1683], ["Ga", 0.8333, 1.0, 0.1683], ["Ga", 0.6667, 0.1667, 0.1683], ["Ga", 0.8333, 0.5, 0.1683], ["Ga", 0.0, 0.8333, 0.1683], ["Ga", 1.0, 0.3333, 0.1683], ["N", 0.0, 0.5, 0.1821], ["N", 0.1667, 0.8333, 0.1821], ["N", 0.0, 0.0, 0.1821], ["N", 0.1667, 0.3333, 0.1821], ["N", 0.3333, 0.6667, 0.1821], ["N", 0.3333, 0.1667, 0.1821], ["N", 0.5, 0.5, 0.1821], ["N", 0.6667, 0.8333, 0.1821], ["N", 0.5, 0.0, 0.1821], ["N", 0.6667, 0.3333, 0.1821], ["N", 0.8333, 0.6667, 0.1821], ["N", 0.8333, 0.1667, 0.1821], ["Ga", 0.0, 0.5, 0.2244], ["Ga", 0.1667, 0.8333, 0.2244], ["Ga", 0.0, 0.0, 0.2244], ["Ga", 0.1667, 0.3333, 0.2244], ["Ga", 0.3333, 0.6667, 0.2244], ["Ga", 0.3333, 0.1667, 0.2244], ["Ga", 0.5, 0.5, 0.2244], ["Ga", 0.6667, 0.8333, 0.2244], ["Ga", 0.5, 0.0, 0.2244], ["Ga", 0.6667, 0.3333, 0.2244], ["Ga", 0.8333, 0.6667, 0.2244], ["Ga", 0.8333, 0.1667, 0.2244], ["N", 0.1667, 0.6667, 0.2382], ["N", 0.3333, 1.0, 0.2382], ["N", 0.1667, 0.1667, 0.2382], ["N", 0.3333, 0.5, 0.2382], ["N", 0.5, 0.8333, 0.2382], ["N", 0.5, 0.3333, 0.2382], ["N", 0.6667, 0.6667, 0.2382], ["N", 0.8333, 1.0, 0.2382], ["N", 0.6667, 0.1667, 0.2382], ["N", 0.8333, 0.5, 0.2382], ["N", 0.0, 0.8333, 0.2382], ["N", 1.0, 0.3333, 0.2382], ["H", 0.3333, 1.0, 0.2602], ["H", 0.1667, 0.1667, 0.2602], ["H", 0.3333, 0.5, 0.2602], ["H", 0.5, 0.8333, 0.2602], ["H", 0.6667, 0.6667, 0.2602], ["H", 0.6667, 0.1667, 0.2602], ["H", 0.8333, 0.5, 0.2602], ["H", 0.0, 0.8333, 0.2602], ["H", 1.0, 0.3333, 0.2602], ["O", 0.154, 0.8169, 0.9611], ["Be", 0.2454, 0.2209, 0.6569], ["Be", 0.6273, 0.4765, 0.6555], ["Be", 0.6869, 0.147, 0.8903], ["Be", 0.5414, 0.049, 0.7585], ["Be", 0.1817, 0.0109, 0.6972], ["O", 0.4371, 0.5953, 0.687], ["O", 0.6205, 0.8035, 0.6495], ["O", 0.1376, 0.9463, 0.9142], ["Be", 0.2055, 0.1879, 0.8155], ["O", 0.193, 0.7959, 0.6449], ["Be", 0.4355, 0.882, 0.7974], ["O", 0.1779, 0.6438, 0.6911], ["O", 0.2125, 0.6673, 0.9217], ["Be", 0.1349, 0.9542, 0.9495], ["Be", 0.5608, 0.5235, 0.8907], ["O", 0.557, 0.8453, 0.7954], ["O", 0.7962, 0.6907, 0.726], ["O", 0.1744, 0.4827, 0.7888], ["Be", 0.3941, 0.1115, 0.7885], ["Be", 0.9618, 0.3057, 0.8874], ["Be", 0.3658, 0.6784, 0.9295], ["Be", 0.9508, 0.8216, 0.6603], ["Be", 0.9487, 0.0581, 0.805], ["O", 0.0879, 0.3576, 0.8663], ["O", 0.9417, 0.1185, 0.6872], ["Be", 0.1129, 0.6667, 0.7204], ["Be", 0.8352, 0.8137, 0.9511], ["O", 0.1978, 0.3316, 0.9619], ["Be", 0.6972, 0.0069, 0.7937], ["O", 0.1206, 0.5524, 0.7382], ["Be", 0.2631, 0.2071, 0.7261], ["O", 0.7954, 0.6579, 0.9621], ["Be", 0.1139, 0.2532, 0.8472], ["Be", 0.7615, 0.6884, 0.759], ["Be", 0.9247, 0.4023, 0.9453], ["O", 0.43, 0.5949, 0.8209], ["Be", 0.1949, 0.4296, 0.6605], ["O", 0.3467, 0.1591, 0.817], ["O", 0.6977, 0.3895, 0.6439], ["Be", 0.3067, 0.3786, 0.8983], ["Be", 0.2824, 0.4854, 0.8087], ["Be", 0.1435, 0.5779, 0.7704], ["O", 0.5582, 0.0474, 0.8726], ["O", 0.0551, 0.7519, 0.7341], ["Be", 0.7459, 0.5497, 0.7102], ["O", 0.1408, 0.3894, 0.6914], ["Be", 0.4311, 0.1243, 0.6633], ["Be", 0.8445, 0.7064, 0.8131], ["Be", 0.9731, 0.6079, 0.8598], ["O", 0.0253, 0.6854, 0.8918], ["O", 0.4235, 0.3444, 0.7208], ["O", 0.6088, 0.4921, 0.6883], ["O", 0.7025, 0.8418, 0.958], ["O", 0.1745, 0.1461, 0.6848], ["O", 0.8296, 0.9085, 0.8703], ["O", 0.4773, 0.2619, 0.7744], ["Be", 0.0111, 0.8096, 0.9055], ["O", 0.4184, 0.8251, 0.6728], ["Be", 0.6594, 0.2197, 0.6553], ["Be", 0.5613, 0.34, 0.7024], ["O", 0.6674, 0.4001, 0.7308], ["O", 0.0388, 0.5291, 0.9636], ["O", 0.9457, 0.134, 0.8347], ["Be", 0.8649, 0.5232, 0.66], ["Be", 0.6034, 0.9867, 0.8484], ["Be", 0.4734, 0.7529, 0.8245], ["O", 0.0951, 0.1331, 0.7903], ["O", 0.8523, 0.5079, 0.6946], ["O", 0.8846, 0.7221, 0.7801], ["O", 0.4225, 0.9948, 0.7816], ["Be", 0.1624, 0.5026, 0.9171], ["Be", 0.0827, 0.232, 0.7025], ["O", 0.087, 0.6649, 0.7851], ["O", 0.8283, 0.2507, 0.9615], ["O", 0.697, 0.0797, 0.8242], ["Be", 0.9334, 0.4989, 0.901], ["O", 0.2573, 0.584, 0.6464], ["O", 0.8587, 0.7589, 0.9155], ["O", 0.9584, 0.2514, 0.7672], ["O", 0.5812, 0.0014, 0.9592], ["Be", 0.7883, 0.3794, 0.7157], ["Be", 0.2915, 0.1273, 0.8502], ["O", 0.2536, 0.3502, 0.8243], ["O", 0.1146, 0.6128, 0.8426], ["O", 0.3011, 0.4997, 0.9175], ["O", 0.4208, 0.4369, 0.8743], ["Be", 0.1374, 0.6763, 0.9513], ["Be", 0.6986, 0.791, 0.8516], ["Be", 0.6833, 0.8056, 0.7914], ["Be", 0.3147, 0.8752, 0.6668], ["Be", 0.5491, 0.7689, 0.8864], ["Be", 0.8169, 0.1953, 0.7507], ["Be", 0.8164, 0.1258, 0.6761], ["O", 0.2574, 0.065, 0.7283], ["O", 0.3586, 0.8005, 0.8234], ["Be", 0.1864, 0.7502, 0.8975], ["O", 0.7154, 0.7258, 0.8231], ["O", 0.2561, 0.1133, 0.9609], ["O", 0.8121, 0.9571, 0.7906], ["Be", 0.0088, 0.0362, 0.6758], ["O", 0.9825, 0.9604, 0.645], ["O", 0.9926, 0.5234, 0.6452], ["O", 0.6668, 0.212, 0.9176], ["Be", 0.3292, 0.4828, 0.9529], ["O", 0.9043, 0.4462, 0.8696], ["Be", 0.683, 0.3536, 0.9279], ["Be", 0.5593, 0.4343, 0.9479], ["O", 0.9396, 0.3541, 0.8191], ["O", 0.832, 0.1553, 0.8828], ["Be", 0.2397, 0.0937, 0.9007], ["Be", 0.5761, 0.8959, 0.6703], ["O", 0.3137, 0.9955, 0.6837], ["Be", 0.4027, 0.9954, 0.8769], ["O", 0.4662, 0.4781, 0.9619], ["O", 0.5311, 0.4443, 0.8203], ["Be", 0.3409, 0.6675, 0.6779], ["O", 0.2467, 0.2321, 0.9124], ["Be", 0.8474, 0.1994, 0.8276], ["Be", 0.0195, 0.3586, 0.7919], ["O", 0.9848, 0.9398, 0.9607], ["Be", 0.5263, 0.3438, 0.7471], ["Be", 0.3672, 0.0331, 0.7166], ["Be", 0.0109, 0.7204, 0.7665], ["Be", 0.4705, 0.3092, 0.8055], ["Be", 0.0191, 0.4384, 0.8479], ["Be", 0.4117, 0.4488, 0.8402], ["O", 0.8403, 0.4822, 0.9275], ["O", 0.199, 0.3169, 0.6426], ["O", 0.5014, 0.0503, 0.7276], ["O", 0.6333, 0.6849, 0.8833], ["O", 0.0051, 0.4035, 0.9151], ["Be", 0.5752, 0.5916, 0.8068], ["O", 0.5713, 0.8286, 0.8539], ["O", 0.5081, 0.7957, 0.9163], ["O", 0.7864, 0.2438, 0.7206], ["Be", 0.5956, 0.8768, 0.9442], ["O", 0.351, 0.6378, 0.9624], ["Be", 0.225, 0.222, 0.9458], ["O", 0.1603, 0.1367, 0.8496], ["Be", 0.6326, 0.1195, 0.7074], ["O", 0.5707, 0.2227, 0.6852], ["O", 0.5371, 0.5287, 0.6414], ["O", 0.799, 0.2029, 0.6481], ["O", 0.616, 0.3403, 0.9598], ["O", 0.6877, 0.0889, 0.7668], ["Be", 0.8747, 0.0611, 0.8644], ["O", 0.3566, 0.1932, 0.6449], ["O", 0.3436, 0.095, 0.8775], ["Be", 0.1389, 0.6366, 0.6564], ["Be", 0.0677, 0.2004, 0.7628], ["Be", 0.0425, 0.6449, 0.8164], ["O", 0.932, 0.6672, 0.8326], ["O", 0.6676, 0.0262, 0.6873], ["Be", 0.7886, 0.5965, 0.9313], ["Be", 0.257, 0.7494, 0.8475], ["O", 0.6227, 0.4796, 0.9167], ["O", 0.0134, 0.8849, 0.6916], ["O", 0.519, 0.0847, 0.642], ["Be", 0.4718, 0.4886, 0.7012], ["O", 0.8568, 0.6694, 0.6482], ["Be", 0.5401, 0.6481, 0.6599], ["Be", 0.6851, 0.152, 0.9465], ["O", 0.2948, 0.8344, 0.8753], ["Be", 0.9519, 0.782, 0.7177], ["Be", 0.1394, 0.5014, 0.709], ["O", 0.6257, 0.6565, 0.7745], ["Be", 0.7845, 0.7942, 0.8927], ["O", 0.1388, 0.2261, 0.7338]]}, "definitions": "The barrier for holes is the channel's valence edge less the insulator's, and that for electrons is the insulator's conduction edge less the channel's. By our own rule, the glass's valence edge passes over one filled level for every 20 anions, which in oxides usually puts it 0.2 to 0.7 eV under the highest, and with nitrogen can put it further. Its conduction edge passes over up to as many empty levels that are spread over fewer than ten atoms.", "run_times": ["r²SCAN and HSE06 on the channel's crystal (4 atoms): 11 s on 16 vCPUs (Intel Xeon).", "melt, quench and vibrations of the glass with PET-MAD, 6 runs (152 atoms): 3,662 to 5,825 s each on 4 vCPUs (AMD EPYC).", "r²SCAN relaxation of the glass in the DFT code, 6 runs (152 atoms): 61 to 230 s each on 16 vCPUs (AMD EPYC, Intel Xeon).", "levels of the glass in the DFT code, once with HSE06 and twice with dielectric-dependent PBE0, 6 runs (152 atoms): 126 to 235 s each on 16 vCPUs (AMD EPYC, Intel Xeon).", "melt and quench of the insulator on the channel with PET-MAD, 10 runs (337 atoms): 764 to 3,295 s each on 16 vCPUs (AMD EPYC, Intel Xeon).", "r²SCAN relaxation of the stack in the DFT code, 10 runs (427 atoms): 246 to 513 s each on 16 vCPUs (AMD EPYC, Intel Xeon)."]}